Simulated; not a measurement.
{"material": "amorphous SiO₂/largely crystalline HfO₂ with an oxide layer of 50% Ca and 50% La", "family": "dipole layers between amorphous silica and largely crystalline hafnia", "design": {"dopant": "Ca", "codopant": "La", "share": 50}, "added_cations_1e14_per_cm2": {"Ca": 3.63, "La": 3.63}, "method": "Learned potentials made this structure. NEP89 quenched the two films, and PET-MAD relaxed them, and then, with every mass set to 25 u, melted the middle of the stack at 5000 K, held it at 3200 K for 4.5 ps, cooled it to 1400 K in 9 ps and then to 100 K, and relaxed it. r²SCAN at 500 eV (PAW, Γ point, dipole correction) then relaxed it for up to 12 steps, towards 0.12 eV/Å. Atoms tagged 0 stayed where the potentials put them, and those tagged 2 moved as one body. The undoped stacks' and crystalline oxides' values were calculated beforehand in the DFT code, with the same PAW files. A threshold shift is the vacuum step of a blank, which is the same stack with a layer of HfO₂, less this stack's.", "check_against_measurements": "This method missed its check: for six elements, differences between mean shifts were 0.32 V off, where 0.25 was allowed and predicting no change gives 0.44. That supports a large change's direction, and not its size. The other quantities are unchecked. No measured shift was compared for Ca.", "limits": "There is no silicon channel, gate metal or fixed charge, and the layer was put at the interface by hand. The potentials have no explicit long-range electrostatics. PET-MAD's energies favour large dipoles more than r²SCAN's do, so it probably exaggerates differences between layers. The slab's free faces can set its gap. The melt's height is fixed by an assumed volume for each oxide, which the added thickness mostly repeats.", "note": "This is one small glass. Its step scatters from glass to glass by 0.6 to 1.2 V, depending on the layer, so only the mean of many is a prediction. A state's shares are as the DFT code divides it among the atoms, and another division would give other shares.", "zero_of_the_shifts": "The blank only adds HfO₂ to HfO₂, which should shift nothing, yet its vacuum step lies 0.26 ± 0.05 V from that of the stack with no layer, for an unknown cause. So the zero of these shifts is unsure by about that much, and those from the blank were mostly more negative than the measured ones.", "threshold_shift_of_all_cells_V": {"mean": -0.722, "standard_error": 0.076, "cells": 127, "mean_from_the_stack_with_no_layer": -0.454}, "r2SCAN": {"vacuum_step_hafnia_less_silica_eV": -0.783, "slab_gap_eV": 4.209, "highest_filled_state_shares": {"Si": 0.0, "O": 0.87, "Hf": 0.01, "La": 0.09, "Ca": 0.02}, "lowest_empty_state_shares": {"Si": 0.0, "O": 0.39, "Hf": 0.61, "La": 0.0, "Ca": 0.0}, "threshold_shift_V": -1.192, "largest_force_left_eV_per_angstrom": 0.112, "dopants": {"Ca": {"effective_coordination_number": 4.78, "oxygen_bond_angstrom": 2.336, "share_of_its_oxygens_on_Si": 0.53, "share_of_its_oxygens_on_Hf": 0.47}, "La": {"effective_coordination_number": 4.46, "oxygen_bond_angstrom": 2.377, "share_of_its_oxygens_on_Si": 0.5, "share_of_its_oxygens_on_Hf": 0.44}}, "Si_O_Si_bridges": 43, "oxygens_on_one_Si": 10, "O_O_bonds": 0}, "structure_from_the_learned_potentials": {"cell_angstrom": [10.5, 10.5, 29.0], "elements": "Si Si O O O Si O Si Si O O Si O O Si O O O O O O Si O O Si Si Si Si O O O Si O O O O Si O Si O O O O O Si O O O Si O O Si O Si O O Si O O O Si O Si O O O O O Si O Si O O O O Hf O Hf O Hf O O Hf O Hf Hf O O Hf O O O Hf O Hf O Hf O O O Hf O Hf O Hf Hf O Hf O O O O O O O O O O O O Hf O O O O Hf Hf O O Hf O O O Hf Hf Hf O Hf O O Hf O O O La Ca O Ca O O O La O O La O Ca La O Ca O O", "tags": "011011000100011110110110101111011001110111111100100100111010000011000100212111112222122221121212211111221112212111212121221212121222212221112211111111111111111111", "positions_angstrom": [[5.265, 9.789, 6.304], [7.592, 5.691, 9.412], [3.062, 6.39, 11.84], [4.364, 3.748, 6.709], [8.536, 4.836, 10.432], [2.579, 6.22, 13.397], [2.082, 4.79, 7.36], [4.171, 7.804, 8.318], [0.012, 1.104, 7.031], [4.246, 0.766, 12.247], [4.382, 6.175, 8.037], [0.307, 8.926, 6.04], [2.952, 1.602, 7.514], [0.235, 2.857, 13.963], [9.866, 7.967, 11.235], [10.345, 5.223, 15.184], [5.5, 5.093, 12.07], [5.263, 8.869, 7.682], [0.295, 3.951, 11.513], [1.833, 3.454, 16.015], [6.665, 4.502, 8.83], [3.887, 7.764, 11.5], [1.769, 2.928, 9.245], [0.81, 10.486, 6.143], [0.337, 2.546, 12.34], [8.231, 9.89, 6.276], [1.511, 8.888, 12.911], [6.412, 6.457, 12.124], [5.487, 2.782, 13.362], [1.334, 9.884, 14.127], [0.596, 0.721, 8.529], [5.401, 1.102, 13.344], [3.728, 6.534, 14.47], [3.448, 6.298, 5.668], [4.139, 8.991, 5.378], [6.789, 0.403, 12.922], [3.182, 1.658, 11.434], [7.884, 1.88, 9.189], [2.056, 1.378, 8.847], [3.096, 8.89, 12.402], [9.251, 8.531, 9.812], [2.054, 4.727, 13.78], [6.909, 6.676, 10.53], [9.682, 1.547, 11.921], [10.133, 4.914, 10.411], [3.868, 3.132, 11.286], [1.498, 8.148, 5.248], [10.365, 4.466, 8.836], [0.913, 4.089, 14.829], [6.758, 9.815, 5.618], [2.825, 8.132, 7.459], [6.685, 2.912, 9.332], [8.307, 6.558, 8.129], [2.994, 7.885, 5.852], [3.987, 8.033, 9.911], [2.886, 0.779, 10.083], [5.321, 3.522, 11.908], [8.932, 0.849, 6.668], [0.676, 8.912, 11.532], [9.318, 9.075, 5.35], [3.603, 5.219, 6.929], [0.397, 2.699, 6.921], [4.455, 2.186, 7.316], [5.073, 0.924, 6.479], [6.457, 2.866, 10.971], [10.44, 6.467, 10.851], [5.297, 2.321, 8.715], [10.45, 8.149, 7.458], [1.056, 3.74, 8.029], [5.353, 7.728, 12.206], [9.045, 8.014, 8.287], [8.076, 9.159, 7.71], [2.072, 5.628, 23.692], [3.791, 9.942, 18.019], [9.068, 5.628, 23.688], [9.018, 8.409, 18.264], [8.707, 7.54, 16.381], [3.67, 5.813, 19.611], [5.819, 8.758, 16.122], [7.308, 0.718, 19.668], [9.061, 2.818, 23.748], [2.066, 0.377, 23.698], [0.319, 1.669, 23.326], [0.323, 0.416, 21.742], [9.154, 3.181, 18.228], [9.074, 9.507, 22.228], [9.072, 0.379, 23.7], [0.318, 3.142, 21.94], [3.82, 6.917, 23.324], [3.838, 2.183, 17.992], [7.75, 4.806, 17.967], [5.569, 8.067, 23.751], [7.516, 5.822, 19.656], [5.565, 0.377, 23.684], [2.103, 8.49, 18.41], [7.327, 0.41, 21.742], [2.07, 4.255, 22.22], [9.146, 7.038, 19.815], [0.301, 4.478, 18.134], [2.022, 1.79, 19.735], [5.473, 3.348, 18.278], [5.595, 9.798, 20.028], [9.065, 4.253, 22.222], [7.306, 5.664, 21.742], [0.322, 5.872, 19.595], [3.807, 0.739, 19.588], [7.215, 2.2, 18.179], [5.563, 4.257, 22.224], [2.072, 2.82, 23.749], [2.031, 6.998, 19.866], [2.07, 8.07, 23.75], [0.266, 9.723, 18.04], [2.064, 9.784, 20.064], [0.355, 1.907, 17.851], [7.324, 8.388, 21.939], [8.831, 2.953, 16.221], [5.565, 5.625, 23.702], [9.038, 9.749, 20.059], [3.808, 0.408, 21.737], [9.094, 4.481, 20.11], [5.57, 9.499, 22.221], [5.562, 2.818, 23.749], [2.078, 4.452, 20.025], [3.821, 8.384, 21.931], [8.761, 10.443, 15.332], [3.815, 1.668, 23.318], [1.989, 3.214, 18.231], [3.817, 3.132, 21.923], [5.583, 4.803, 19.882], [7.319, 6.917, 23.326], [0.323, 8.388, 21.929], [0.324, 5.665, 21.737], [7.312, 3.138, 21.929], [0.294, 0.58, 19.554], [0.322, 6.921, 23.32], [2.071, 9.506, 22.222], [3.824, 5.661, 21.74], [5.599, 8.802, 18.11], [3.643, 4.684, 17.933], [4.148, 7.431, 18.57], [7.315, 1.671, 23.32], [9.075, 8.068, 23.752], [5.507, 1.868, 19.881], [6.999, 7.468, 18.662], [8.142, 0.383, 10.958], [0.38, 7.366, 15.753], [0.356, 7.259, 18.048], [0.147, 0.967, 15.594], [9.119, 1.772, 19.751], [7.392, 10.029, 18.004], [8.79, 8.407, 12.321], [7.132, 1.168, 16.006], [1.793, 1.854, 12.197], [7.268, 6.392, 13.48], [7.97, 5.147, 15.662], [1.353, 7.334, 13.559], [7.756, 8.628, 14.412], [3.836, 9.012, 15.072], [4.97, 0.67, 14.821], [3.93, 4.472, 15.551], [2.298, 8.256, 16.454], [5.858, 3.733, 16.336]]}, "structure_after_r2SCAN": {"cell_angstrom": [10.5, 10.5, 29.0], "elements": "Si Si O O O Si O Si Si O O Si O O Si O O O O O O Si O O Si Si Si Si O O O Si O O O O Si O Si O O O O O Si O O O Si O O Si O Si O O Si O O O Si O Si O O O O O Si O Si O O O O Hf O Hf O Hf O O Hf O Hf Hf O O Hf O O O Hf O Hf O Hf O O O Hf O Hf O Hf Hf O Hf O O O O O O O O O O O O Hf O O O O Hf Hf O O Hf O O O Hf Hf Hf O Hf O O Hf O O O La Ca O Ca O O O La O O La O Ca La O Ca O O", "tags": "011011000100011110110110101111011001110111111100100100111010000011000100212111112222122221121212211111221112212111212121221212121222212221112211111111111111111111", "positions_angstrom": [[5.265, 9.789, 6.304], [7.606, 5.685, 9.392], [3.131, 6.367, 11.685], [4.364, 3.748, 6.709], [8.534, 4.838, 10.436], [2.667, 6.129, 13.243], [2.082, 4.79, 7.36], [4.171, 7.804, 8.318], [0.012, 1.104, 7.031], [4.292, 0.767, 12.188], [4.382, 6.175, 8.037], [0.307, 8.926, 6.04], [2.952, 1.602, 7.514], [0.32, 2.773, 13.873], [9.915, 7.964, 11.196], [10.507, 5.161, 15.038], [5.499, 5.105, 11.91], [5.263, 8.869, 7.682], [0.299, 3.934, 11.482], [2.013, 3.371, 15.819], [6.665, 4.502, 8.83], [3.955, 7.749, 11.45], [1.769, 2.923, 9.241], [0.81, 10.486, 6.143], [0.377, 2.505, 12.256], [8.231, 9.89, 6.276], [1.586, 8.82, 12.825], [6.442, 6.436, 12.043], [5.364, 2.872, 13.309], [1.418, 9.776, 14.068], [0.596, 0.721, 8.529], [5.372, 1.187, 13.334], [3.839, 6.416, 14.287], [3.448, 6.298, 5.668], [4.139, 8.991, 5.378], [6.82, 0.578, 12.974], [3.218, 1.63, 11.357], [7.888, 1.88, 9.153], [2.056, 1.378, 8.847], [3.166, 8.871, 12.335], [9.267, 8.536, 9.797], [2.143, 4.628, 13.574], [6.923, 6.705, 10.462], [9.712, 1.526, 11.827], [10.134, 4.911, 10.402], [3.862, 3.118, 11.164], [1.498, 8.148, 5.248], [10.365, 4.466, 8.836], [1.05, 4.01, 14.68], [6.758, 9.815, 5.618], [2.825, 8.132, 7.459], [6.694, 2.91, 9.312], [8.307, 6.558, 8.129], [2.994, 7.885, 5.852], [4.044, 8.102, 9.885], [2.934, 0.737, 10.021], [5.288, 3.54, 11.812], [8.932, 0.849, 6.668], [0.739, 8.888, 11.46], [9.318, 9.075, 5.35], [3.603, 5.219, 6.929], [0.397, 2.699, 6.921], [4.455, 2.186, 7.316], [5.073, 0.924, 6.479], [6.464, 2.841, 10.951], [10.464, 6.46, 10.808], [5.297, 2.321, 8.715], [10.45, 8.149, 7.458], [1.056, 3.74, 8.029], [5.416, 7.73, 12.165], [9.045, 8.014, 8.287], [8.076, 9.159, 7.71], [2.258, 5.512, 23.437], [3.97, 9.817, 17.744], [9.254, 5.512, 23.434], [9.192, 8.309, 18.071], [8.852, 7.436, 16.2], [3.863, 5.69, 19.366], [5.981, 8.663, 15.885], [7.485, 0.618, 19.424], [9.247, 2.703, 23.493], [2.252, 0.262, 23.443], [0.505, 1.554, 23.071], [0.509, 0.3, 21.488], [9.336, 3.078, 18.015], [9.26, 9.391, 21.974], [9.258, 0.263, 23.445], [0.504, 3.026, 21.685], [4.006, 6.802, 23.069], [4.018, 2.056, 17.742], [7.919, 4.7, 17.744], [5.755, 7.952, 23.496], [7.69, 5.716, 19.419], [5.751, 0.261, 23.43], [2.301, 8.348, 18.195], [7.513, 0.295, 21.487], [2.256, 4.139, 21.966], [9.317, 6.917, 19.59], [0.487, 4.373, 17.905], [2.213, 1.674, 19.498], [5.648, 3.237, 18.045], [5.764, 9.693, 19.774], [9.251, 4.137, 21.968], [7.492, 5.548, 21.487], [0.5, 5.761, 19.358], [3.988, 0.62, 19.328], [7.399, 2.102, 17.962], [5.749, 4.142, 21.97], [2.258, 2.704, 23.494], [2.223, 6.867, 19.632], [2.256, 7.954, 23.495], [0.434, 9.636, 17.759], [2.247, 9.669, 19.807], [0.542, 1.813, 17.638], [7.51, 8.272, 21.684], [9.008, 2.844, 16.013], [5.751, 5.51, 23.448], [9.223, 9.633, 19.808], [3.994, 0.293, 21.482], [9.271, 4.366, 19.862], [5.756, 9.383, 21.966], [5.748, 2.702, 23.494], [2.274, 4.336, 19.777], [4.007, 8.268, 21.677], [8.924, 10.344, 15.121], [4.001, 1.552, 23.063], [2.182, 3.11, 18.006], [4.003, 3.016, 21.669], [5.767, 4.682, 19.644], [7.505, 6.801, 23.071], [0.509, 8.272, 21.674], [0.51, 5.549, 21.482], [7.498, 3.022, 21.675], [0.483, 0.469, 19.3], [0.508, 6.806, 23.065], [2.257, 9.39, 21.968], [4.01, 5.545, 21.486], [5.785, 8.693, 17.883], [3.849, 4.56, 17.689], [4.339, 7.321, 18.357], [7.501, 1.556, 23.065], [9.261, 7.952, 23.497], [5.677, 1.763, 19.638], [7.164, 7.369, 18.461], [8.087, 0.405, 10.97], [0.515, 7.316, 15.578], [0.525, 7.175, 17.854], [0.314, 0.818, 15.484], [9.304, 1.653, 19.517], [7.559, 9.926, 17.769], [8.85, 8.377, 12.29], [7.317, 1.09, 15.763], [1.816, 1.792, 12.09], [7.326, 6.29, 13.363], [8.118, 5.019, 15.452], [1.443, 7.248, 13.41], [7.874, 8.499, 14.375], [3.963, 8.971, 14.93], [4.938, 0.735, 14.794], [4.126, 4.295, 15.278], [2.471, 8.077, 16.253], [6.058, 3.619, 16.109]]}, "run_times": ["melt and quench of 2 cells with the learned potential PET-MAD, 64 runs (162 atoms): 2,109 to 5,651 s each on 4 vCPUs (AMD EPYC, Intel Xeon).", "r²SCAN relaxation, 128 runs (162 atoms): 99 to 1,797 s each on 16 vCPUs (AMD EPYC, Intel Xeon).", "HSE06 single point, 4 runs (162 atoms): 420 to 709 s each on 16 vCPUs (AMD EPYC)."]}